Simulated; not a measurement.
{"formula": "MgV2O6", "space_group": "C2/m", "property": "orbital make-up of the electronic states", "method": {"name": "r²SCAN, with Löwdin's projections of the states", "program": "our DFT code", "known_error": "In our tests on 61 crystals, our DFT code and VASP agreed within 0.05 eV on a centre and 1 point on a share nine times in ten, but another choice of orbitals often changes a share by 10 to 60% of itself, and typically moves a centre by 0.1 eV, or by 0.3 for an early metal's d and 0.7 for a metal's p."}, "notes": ["Our DFT code projects the states on free atoms' orbitals, made orthogonal by Löwdin's method, and our own script averages over energy, so counts and shares are approximate.", "A shell's centre is the mean energy of the middle 80% of its filled states, over all its element's atoms, and its marks are the means around their 10% and 90% points. Its count includes its share of the bonds, so a formally empty shell has one too.", "What a shell has below the lowest energy that is counted, as in the 2s bands of N, O and F, is left out, so its count can be short.", "Energies are from the valence-band top, and states are counted down to −12 eV. A shell may have gaps between its marks, so its centre is a mean and needn't be a level. Weight in a distant band can pull a mark far out, and the centre too.", "The shares of the highest filled and the lowest empty state are means over any states that are degenerate with them. Those within 0.3 eV can differ, since a flatter band nearby can outweigh that state.", "The rest of the states lies in shells that aren't named, such as most elements' outer s, or in no orbital, as between the atoms. Most metals' empty p shells aren't projected on, so their neighbours' counts and shares take in part of that weight.", "The remaining notes are on the crystal's structure and ground state.", "A real form can lie above another if it is made at high pressure or temperature. DFT can also misrank two forms, as r²SCAN puts rutile above anatase, and hcp Co above bcc.", "In our tests on thirteen oxides of pentavalent V, the gap in r²SCAN was from 13% narrower than the measured one to 30% wider, and more often wider."], "caution": "The crystal's structure or ground state is in some doubt; see the notes after the results.", "values": {"filled_shells": {"V 3d": {"electrons_per_atom": 2.9, "centre_eV": -3.22, "lower_mark_eV": -4.7, "upper_mark_eV": -1.6}, "O 2p": {"electrons_per_atom": 4.8, "centre_eV": -2.23, "lower_mark_eV": -4.4, "upper_mark_eV": -0.5}}, "shares_within_0.3_eV_of_the_valence_band_top_percent": {"O 2p": 96, "V 3d": 3, "the rest": 1}, "shares_within_0.3_eV_of_the_conduction_band_bottom_percent": {"V 3d": 77, "O 2p": 17, "the rest": 6}, "shares_of_the_highest_filled_state_percent": {"O 2p": 97, "V 3d": 2, "the rest": 1}, "shares_of_the_lowest_empty_state_percent": {"V 3d": 80, "O 2p": 13, "the rest": 7}}, "structure": {"cell": {"a": 9.326, "b": 3.44, "c": 6.784, "beta": 111.57}, "sites": [["Mg", "2a", 0, 0, 0], ["V", "4i", 0.1952, 0, 0.6596], ["O", "4i", 0.0417, 0, 0.7267], ["O", "4i", 0.3085, 0, 0.4364], ["O", "4i", 0.3489, 0, 0.8854]], "relaxed_in": "r²SCAN", "starting_structure": "a measured one from the Crystallography Open Database"}, "ground_state": {"method": "r²SCAN", "program": "our DFT code", "energy_above_hull_meV_per_atom": 13, "magnetic_order": "none"}, "notes_on_the_results": {"notes": ["The remaining notes are on the crystal's structure and ground state.", "The crystal lies 13 meV per atom above another structure of this formula, one built by analogy with a form of NiV₂O₆, in space group C2/c."]}, "run_times": {"this_property": ["Our DFT code, r²SCAN single point with density of states (9 atoms, 256 k-points, 2,601-point k-mesh for the density of states): 11 s on 16 vCPUs (AMD EPYC)."]}}